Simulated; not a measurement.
{"formula": "Sr2Pd4CuSb3", "space_group": "P-4m2", "property": "vacancy", "of": {"defect": "Pd vacancy", "site": ["Pd", "2g", 0, 0.5, 0.6178], "charge": 0}, "method": {"name": "r²SCAN supercell, relaxed in a fixed cell", "program": "dft", "known_error": "In 25 pure metals the vacancy's energy was 0.3 eV from the measured one on average and up to 1.1 eV off; no alloy or metallic compound was checked, and of magnetic compounds only two oxides, whose O vacancies were 0.3 and 0.9 eV too high."}, "notes": ["It is in a supercell of 50 atoms that repeats every 10.3 Å.", "In the compound the chemical potential of Pd is at most its element's, and wherever it is lower, the vacancy costs less by as much.", "An element's sites are numbered in the order in which the structure lists them.", "The values leave out spin–orbit coupling."], "structure": {"cell": {"a": 4.587, "c": 10.512}, "sites": [["Sr", "2g", 0, 0.5, 0.254], ["Pd", "1a", 0, 0, 0], ["Pd", "1b", 0.5, 0.5, 0], ["Pd", "2g", 0, 0.5, 0.6178], ["Cu", "1c", 0.5, 0.5, 0.5], ["Sb", "1d", 0, 0, 0.5], ["Sb", "2g", 0, 0.5, 0.8676]], "relaxed_in": "r²SCAN", "starting_structure": "a calculated one from the Alexandria database"}, "values": {"formation_energy_with_its_atom_put_in_its_element_eV": 1.06, "the_same_with_no_atom_moved_eV": 1.49, "element_as": "fcc Pd (space group Fm-3m, ferromagnetic in r²SCAN, unlike the real metal; the moments lower that metal by about 10 meV per Pd atom)", "change_of_net_moment_muB": 0.0}, "ground_state": {"method": "r²SCAN", "program": "dft", "energy_above_hull_meV_per_atom": 14, "magnetic_order": "none"}, "notes_on_the_results": {"notes": ["Of the sites that DFT relaxed, the cheapest is Pd3.", "Relaxing moves the nearest atoms: 2 Cu by 0.32 Å inwards; 3 Sb by between 0.36 Å inwards and 0.01 Å outwards. The distances that shorten by 0.4 Å or more, to under 3.6 Å, are 4 Cu–Sb from 3.24 to 2.76 Å.", "One Sr lies 7.4 Å away, about as far as the supercell reaches, yet its bond to one Pd, which is 4.6 Å from the defect, goes from 3.51 to 3.63 Å. So the distortion may be that of the defect and its copies together, and a lone one's may differ. A learned potential (PET-OMat) gave DFT its first guesses, and found no other low minimum by pushing the atoms around this vacancy. From the undistorted crystal, DFT reached the same energy. Also relaxed: Pd2, 0.02 eV higher (its largest move is Sb's 0.07 Å); Pd1, 0.07 eV higher (its largest move is Sb's 0.13 Å)."]}, "run_times": {"this_property": ["The learned potential PET-OMat, relaxations of a supercell with a vacancy (49 atoms, 3 defect positions): 34 s on 16 vCPUs (Intel Xeon).", "r²SCAN relaxation in a fixed cell, 5 runs (18 k-points): from 47 s (50 atoms, 4 steps) to 82 s (49 atoms, 6 steps) on 16 vCPUs (AMD EPYC), summing to 5.2 min.", "r²SCAN single point, 15 runs: from 34 s (49 atoms, 18 k-points) to 13 min (49 atoms, 144 k-points) on 16 vCPUs, summing to 40 min.", "r²SCAN single point, 2 runs (10 atoms): 46 s (90 k-points) and 5.0 min (720 k-points) on 4 vCPUs (Intel Xeon).", "Together these used 13 vCPU-hours.", "Its runs, timed or not, include those on the perfect crystal, but not any shared ones behind its element's energy."]}}